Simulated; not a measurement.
{"material": "amorphous SiO₂/largely crystalline HfO₂ with an oxide layer of La", "family": "dipole layers between amorphous silica and largely crystalline hafnia", "design": {"dopant": "La", "codopant": null, "share": 50}, "added_cations_1e14_per_cm2": {"La": 7.26}, "method": "Learned potentials made this structure. NEP89 quenched the two films, and PET-MAD relaxed them, and then, with every mass set to 25 u, melted the middle of the stack at 5000 K, held it at 3200 K for 4.5 ps, cooled it to 1400 K in 9 ps and then to 100 K, and relaxed it. r²SCAN at 500 eV (PAW, Γ point, dipole correction) then relaxed it for up to 12 steps, towards 0.12 eV/Å. Atoms tagged 0 stayed where the potentials put them, and those tagged 2 moved as one body. The undoped stacks' and crystalline oxides' values were calculated beforehand in the DFT code, with the same PAW files. A threshold shift is the vacuum step of a blank, which is the same stack with a layer of HfO₂, less this stack's.", "check_against_measurements": "This method missed its check: for six elements, differences between mean shifts were 0.32 V off, where 0.25 was allowed and predicting no change gives 0.44. That supports a large change's direction, and not its size. The other quantities are unchecked.", "limits": "There is no silicon channel, gate metal or fixed charge, and the layer was put at the interface by hand. The potentials have no explicit long-range electrostatics. PET-MAD's energies favour large dipoles more than r²SCAN's do, so it probably exaggerates differences between layers. The slab's free faces can set its gap. The melt's height is fixed by an assumed volume for each oxide, which the added thickness mostly repeats.", "note": "This is one small glass. Its step scatters from glass to glass by 0.6 to 1.2 V, depending on the layer, so only the mean of many is a prediction. A state's shares are as the DFT code divides it among the atoms, and another division would give other shares.", "zero_of_the_shifts": "The blank only adds HfO₂ to HfO₂, which should shift nothing, yet its vacuum step lies 0.26 ± 0.05 V from that of the stack with no layer, for an unknown cause. So the zero of these shifts is unsure by about that much, and those from the blank were mostly more negative than the measured ones.", "threshold_shift_of_all_cells_V": {"mean": -0.573, "standard_error": 0.06, "cells": 127, "mean_from_the_stack_with_no_layer": -0.309}, "r2SCAN": {"vacuum_step_hafnia_less_silica_eV": -0.544, "slab_gap_eV": 4.16, "highest_filled_state_shares": {"O": 0.95, "Si": 0.0, "Hf": 0.05, "La": 0.0}, "lowest_empty_state_shares": {"O": 0.38, "Si": 0.14, "Hf": 0.01, "La": 0.47}, "threshold_shift_V": -1.044, "largest_force_left_eV_per_angstrom": 0.11, "dopants": {"La": {"effective_coordination_number": 5.85, "oxygen_bond_angstrom": 2.456, "share_of_its_oxygens_on_Si": 0.47, "share_of_its_oxygens_on_Hf": 0.66}}, "Si_O_Si_bridges": 39, "oxygens_on_one_Si": 17, "O_O_bonds": 0}, "structure_from_the_learned_potentials": {"cell_angstrom": [10.5, 10.5, 30.0], "elements": "O Si O O Si O O O O O O O Si Si O O Si Si O O Si O O O O O O Si Si O Si Si O Si Si Si O Si O O O Si Si O O O O O Si Si O O Si Si O O O O O O Si O O O O Si O O O O Si O O O O Hf O O Hf O O O O O O O Hf O O O O O O Hf O O O O Hf O O O Hf Hf O O Hf Hf O O O O O O O O Hf O Hf O Hf Hf O Hf O Hf O Hf O Hf Hf O Hf O O Hf O Hf Hf O O Hf O Hf La O La O La O O O La O La O O O La La La O O O", "tags": "11101010001001110000010010011111101100010101111100010010000101001011001012222211221111222121212211221211112221111112122212222121211121212221121111111111111111111111", "positions_angstrom": [[0.582, 4.721, 12.542], [1.311, 0.932, 12.186], [5.023, 4.547, 10.314], [10.174, 3.996, 5.466], [8.144, 2.033, 16.687], [6.128, 1.006, 5.944], [5.191, 1.519, 10.24], [4.032, 7.667, 8.567], [0.287, 7.834, 7.782], [8.171, 8.088, 8.131], [5.236, 0.169, 12.579], [9.475, 1.37, 5.857], [5.433, 10.312, 6.838], [3.608, 4.32, 9.748], [9.936, 8.636, 10.074], [3.758, 8.831, 13.849], [9.619, 8.668, 8.532], [2.504, 10.096, 7.1], [2.319, 4.42, 5.844], [2.261, 8.677, 6.298], [0.765, 8.012, 6.237], [6.972, 7.076, 10.213], [1.303, 0.606, 6.727], [10.314, 9.224, 5.627], [0.129, 7.523, 12.396], [5.412, 8.695, 6.521], [7.575, 3.194, 5.768], [2.394, 1.804, 14.954], [4.387, 0.429, 11.171], [5.91, 7.987, 12.501], [7.264, 7.384, 11.803], [5.256, 9.194, 13.355], [10.167, 4.184, 10.089], [4.936, 7.294, 7.263], [4.366, 4.15, 13.742], [0.782, 3.837, 11.244], [6.409, 2.52, 8.07], [6.594, 1.3, 9.131], [6.242, 6.45, 7.71], [2.268, 4.074, 10.508], [8.523, 5.543, 8.69], [9.968, 8.77, 11.672], [10.264, 0.127, 6.511], [7.718, 1.725, 10.161], [0.663, 2.236, 11.476], [5.599, 3.241, 13.107], [3.596, 5.155, 12.799], [2.836, 0.798, 11.561], [9.132, 2.937, 6.174], [0.816, 5.0, 6.098], [6.099, 10.469, 8.321], [2.467, 7.816, 10.712], [6.217, 2.586, 6.445], [9.75, 4.507, 8.564], [0.557, 7.236, 14.996], [9.269, 3.171, 7.778], [0.504, 5.069, 7.696], [4.152, 6.164, 6.387], [0.719, 6.55, 5.534], [4.423, 9.508, 10.429], [3.755, 4.588, 6.617], [1.494, 2.239, 16.233], [2.544, 9.824, 8.692], [3.454, 4.271, 8.181], [0.296, 10.161, 12.008], [7.463, 6.754, 8.703], [3.403, 2.965, 14.409], [6.78, 2.086, 17.597], [3.888, 0.28, 6.697], [4.923, 3.544, 6.119], [3.272, 8.654, 9.637], [9.679, 10.195, 7.974], [10.003, 4.967, 16.482], [2.797, 2.414, 22.514], [0.071, 2.406, 22.709], [4.201, 7.655, 23.004], [2.829, 0.657, 24.465], [8.081, 0.657, 24.465], [7.869, 5.032, 16.812], [3.13, 7.295, 15.817], [0.065, 5.902, 22.713], [8.075, 4.156, 24.48], [3.611, 4.168, 20.726], [9.268, 4.346, 20.961], [5.298, 10.5, 17.068], [5.234, 7.717, 17.175], [9.448, 4.152, 23.004], [2.825, 4.154, 24.475], [0.39, 0.651, 24.524], [3.478, 0.646, 15.326], [2.788, 5.9, 22.517], [7.86, 3.31, 15.67], [8.038, 5.9, 22.519], [8.193, 5.96, 20.381], [8.048, 2.416, 22.519], [0.072, 9.4, 22.705], [7.218, 0.046, 19.409], [6.172, 5.691, 20.212], [1.539, 2.405, 24.096], [8.078, 7.653, 24.47], [4.066, 7.52, 20.909], [5.636, 7.66, 24.534], [4.199, 5.811, 16.593], [2.995, 9.377, 20.434], [6.23, 2.647, 20.046], [1.132, 2.685, 19.118], [4.201, 4.156, 23.004], [6.79, 2.408, 24.101], [5.317, 9.405, 22.712], [9.572, 9.276, 18.257], [1.793, 0.369, 19.934], [1.137, 5.386, 18.97], [1.793, 7.911, 19.757], [7.953, 6.791, 15.952], [2.446, 4.866, 16.717], [0.386, 7.654, 24.529], [0.888, 3.913, 17.479], [5.641, 0.656, 24.527], [9.453, 7.651, 23.001], [5.634, 4.156, 24.533], [8.687, 9.345, 20.073], [4.207, 0.658, 23.0], [2.826, 7.653, 24.472], [6.785, 5.905, 24.104], [5.322, 2.409, 22.711], [5.479, 0.86, 18.943], [5.314, 5.908, 22.718], [5.359, 7.456, 19.238], [2.795, 9.404, 22.516], [5.196, 4.117, 19.315], [2.456, 6.082, 20.275], [2.225, 9.408, 17.123], [1.538, 9.401, 24.096], [4.632, 9.372, 19.263], [8.047, 9.404, 22.517], [2.7, 2.226, 20.309], [0.384, 4.152, 24.53], [9.458, 0.652, 22.999], [6.788, 9.405, 24.098], [3.977, 2.42, 18.733], [9.475, 2.262, 17.584], [1.534, 5.9, 24.1], [9.344, 7.567, 20.873], [3.891, 9.193, 16.067], [0.704, 0.498, 17.917], [7.686, 5.93, 12.388], [5.719, 1.506, 15.141], [4.999, 4.915, 15.024], [1.029, 7.251, 17.127], [1.426, 1.24, 13.776], [5.876, 4.884, 17.529], [8.383, 4.927, 18.676], [8.526, 2.449, 19.962], [9.505, 0.511, 20.817], [6.888, 3.679, 11.299], [3.876, 5.989, 18.779], [8.038, 0.656, 15.847], [5.969, 9.525, 14.779], [7.425, 8.953, 16.77], [9.613, 5.973, 13.995], [2.355, 7.074, 12.971], [8.357, 8.603, 12.067], [4.139, 0.762, 20.844], [7.332, 7.804, 19.214]]}, "structure_after_r2SCAN": {"cell_angstrom": [10.5, 10.5, 30.0], "elements": "O Si O O Si O O O O O O O Si Si O O Si Si O O Si O O O O O O Si Si O Si Si O Si Si Si O Si O O O Si Si O O O O O Si Si O O Si Si O O O O O O Si O O O O Si O O O O Si O O O O Hf O O Hf O O O O O O O Hf O O O O O O Hf O O O O Hf O O O Hf Hf O O Hf Hf O O O O O O O O Hf O Hf O Hf Hf O Hf O Hf O Hf O Hf Hf O Hf O O Hf O Hf Hf O O Hf O Hf La O La O La O O O La O La O O O La La La O O O", "tags": "11101010001001110000010010011111101100010101111100010010000101001011001012222211221111222121212211221211112221111112122212222121211121212221121111111111111111111111", "positions_angstrom": [[0.648, 4.48, 12.518], [1.413, 0.803, 12.122], [5.085, 4.517, 10.256], [10.174, 3.996, 5.466], [8.447, 1.863, 16.459], [6.128, 1.006, 5.944], [5.224, 1.512, 10.198], [4.032, 7.667, 8.567], [0.287, 7.834, 7.782], [8.171, 8.088, 8.131], [5.379, 0.095, 12.481], [9.475, 1.37, 5.857], [5.433, 10.312, 6.838], [3.656, 4.263, 9.744], [9.937, 8.615, 10.066], [3.902, 8.763, 13.733], [9.619, 8.668, 8.532], [2.504, 10.096, 7.1], [2.319, 4.42, 5.844], [2.261, 8.677, 6.298], [0.765, 8.012, 6.237], [7.034, 7.037, 10.22], [1.303, 0.606, 6.727], [10.314, 9.224, 5.627], [0.252, 7.321, 12.256], [5.412, 8.695, 6.521], [7.575, 3.194, 5.768], [2.644, 1.646, 14.82], [4.479, 0.384, 11.117], [6.007, 7.873, 12.421], [7.39, 7.293, 11.797], [5.393, 9.114, 13.236], [10.184, 4.106, 10.072], [4.936, 7.294, 7.263], [4.574, 4.001, 13.585], [0.831, 3.663, 11.182], [6.409, 2.52, 8.07], [6.594, 1.3, 9.131], [6.242, 6.45, 7.71], [2.312, 3.927, 10.466], [8.523, 5.543, 8.69], [10.09, 8.63, 11.66], [10.264, 0.127, 6.511], [7.772, 1.676, 10.109], [0.706, 2.054, 11.364], [5.805, 3.124, 12.919], [3.728, 5.014, 12.718], [2.93, 0.713, 11.498], [9.132, 2.937, 6.174], [0.816, 5.0, 6.098], [6.099, 10.469, 8.321], [2.519, 7.86, 10.733], [6.217, 2.586, 6.445], [9.75, 4.507, 8.564], [0.822, 7.13, 14.833], [9.269, 3.171, 7.778], [0.504, 5.069, 7.696], [4.152, 6.164, 6.387], [0.719, 6.55, 5.534], [4.522, 9.481, 10.35], [3.755, 4.588, 6.617], [1.783, 2.082, 16.115], [2.544, 9.824, 8.692], [3.454, 4.271, 8.181], [0.434, 9.999, 12.031], [7.463, 6.754, 8.703], [3.659, 2.777, 14.244], [7.074, 1.934, 17.365], [3.888, 0.28, 6.697], [4.923, 3.544, 6.119], [3.301, 8.665, 9.628], [9.679, 10.195, 7.974], [10.301, 4.821, 16.306], [3.167, 2.171, 22.284], [0.441, 2.163, 22.478], [4.571, 7.412, 22.774], [3.199, 0.414, 24.235], [8.451, 0.414, 24.235], [8.159, 4.84, 16.635], [3.409, 7.129, 15.647], [0.435, 5.659, 22.483], [8.445, 3.913, 24.249], [3.98, 3.935, 20.511], [9.632, 4.116, 20.741], [5.582, 10.336, 16.9], [5.535, 7.533, 16.986], [9.818, 3.91, 22.774], [3.195, 3.911, 24.244], [0.76, 0.408, 24.293], [3.714, 0.49, 15.213], [3.159, 5.657, 22.287], [8.177, 3.148, 15.449], [8.408, 5.657, 22.288], [8.531, 5.724, 20.173], [8.418, 2.173, 22.288], [0.442, 9.157, 22.475], [7.616, -0.196, 19.063], [6.518, 5.439, 20.002], [1.909, 2.162, 23.866], [8.448, 7.41, 24.239], [4.432, 7.282, 20.69], [6.007, 7.417, 24.304], [4.468, 5.639, 16.409], [3.365, 9.145, 20.203], [6.587, 2.412, 19.841], [1.467, 2.486, 18.937], [4.571, 3.914, 22.773], [7.16, 2.165, 23.871], [5.688, 9.162, 22.482], [9.95, 8.989, 18.012], [2.176, 0.154, 19.728], [1.462, 5.193, 18.792], [2.162, 7.676, 19.568], [8.231, 6.616, 15.804], [2.734, 4.684, 16.529], [0.757, 7.411, 24.299], [1.176, 3.748, 17.306], [6.011, 0.414, 24.296], [9.823, 7.408, 22.771], [6.004, 3.913, 24.302], [9.05, 9.091, 19.822], [4.577, 0.415, 22.77], [3.196, 7.41, 24.241], [7.155, 5.662, 23.874], [5.692, 2.166, 22.481], [5.829, 0.634, 18.768], [5.684, 5.665, 22.488], [5.706, 7.198, 19.021], [3.166, 9.161, 22.286], [5.548, 3.873, 19.09], [2.812, 5.846, 20.079], [2.54, 9.219, 17.035], [1.908, 9.158, 23.866], [5.033, 9.134, 19.082], [8.418, 9.161, 22.286], [3.053, 2.007, 20.089], [0.754, 3.909, 24.3], [9.828, 0.41, 22.768], [7.158, 9.162, 23.868], [4.331, 2.198, 18.513], [9.774, 2.075, 17.37], [1.904, 5.657, 23.87], [9.7, 7.325, 20.642], [4.167, 9.026, 15.934], [1.016, 0.319, 17.754], [7.827, 5.834, 12.34], [5.952, 1.383, 15.003], [5.266, 4.717, 14.86], [1.28, 7.089, 16.99], [1.592, 1.132, 13.697], [6.188, 4.729, 17.331], [8.7, 4.672, 18.481], [8.881, 2.218, 19.754], [9.873, 0.25, 20.558], [7.056, 3.712, 11.156], [4.202, 5.748, 18.574], [8.334, 0.474, 15.646], [6.161, 9.412, 14.63], [7.708, 8.814, 16.59], [9.797, 5.838, 13.908], [2.504, 6.971, 12.953], [8.494, 8.477, 12.134], [4.514, 0.538, 20.62], [7.671, 7.57, 19.023]]}, "run_times": ["melt and quench of 2 cells with the learned potential PET-MAD, 64 runs (164 atoms): 2,375 to 5,383 s each on 4 vCPUs (AMD EPYC, Intel Xeon).", "r²SCAN relaxation, 128 runs (164 atoms): 133 to 978 s each on 16 vCPUs (AMD EPYC, Intel Xeon).", "HSE06 single point, 4 runs (164 atoms): 462 to 799 s each on 16 vCPUs (AMD EPYC, Intel Xeon)."]}